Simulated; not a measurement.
{"formula": "WFe2Pt", "space_group": "P4/mmm", "property": "relaxed structure and formation energy", "method": {"name": "r²SCAN", "program": "dft", "known_error": "On magnetic metals in our tests, it missed measured formation enthalpies by 0.08 eV per atom and volumes by 2% on average. Its competing phases and elements may have used any of our builds. Put on one zero, their energies agreed within 0.13 meV per atom in nine of ten, but about one magnetic run in fifty ended in another state."}, "notes": ["A learned potential took the relaxation's first steps, and DFT finished it. No distortion of lower symmetry was looked for, except any that an order of spins or orbitals brings, so the crystal may be unstable against one.", "The values with spin–orbit coupling rest on a further run, with no atom moved and the spins started along c. All the others leave it out.", "The hull is built from a list of measured and predicted phases of these elements, in the same method. Most of those were relaxed by a learned potential and then loosely by DFT, which in a few left the potential's cell as it was.", "In our tests the cohesive energies of 22 transition metals missed by 0.4 eV per atom on average, and a compound carries its elements' errors in proportion.", "The states at the Fermi level are averaged over about 0.1 eV.", "The formation energy is relative to bcc W, ferromagnetic bcc Fe and fcc Pt.", "Our list of phases has no other structure of this formula, so none was compared.", "r²SCAN puts the magnetic metals Cr, Fe and Co too low in energy beside many of their compounds, so one that has been made can seem unstable, most of all where that element is among its competing phases. In our tests, the formation energies of CoSb, Co₂P, Zr₂Co, HfCo₂, FeGe, FeSi and Cr₃Si lay about 0.1 to 0.2 eV per atom above measured ones, but those of Pt's alloys with Cr or Fe (CrPt₃, FePt, FePt₃ and Fe₃Pt) lay about as far below.", "r²SCAN can give a metal moments that are too large, or that the real one lacks, and can choose the wrong order."], "structure": {"cell": {"a": 3.927, "c": 3.487}, "sites": [["W", "1a", 0, 0, 0], ["Fe", "2e", 0, 0.5, 0.5], ["Pt", "1c", 0.5, 0.5, 0]], "relaxed_in": "r²SCAN", "before_relaxation": {"source": "a calculated one from the Alexandria database", "space_group": "P4/mmm", "cell": {"a": 3.814, "c": 3.568}, "sites": [["W", "1a", 0, 0, 0], ["Fe", "2e", 0, 0.5, 0.5], ["Pt", "1c", 0.5, 0.5, 0]]}}, "values": {"formation_energy_eV_per_atom": 0.007, "energy_above_hull_meV_per_atom": 195, "cohesive_energy_eV_per_atom": 5.74, "band_gap_eV": 0.0, "states_at_fermi_level_per_eV_per_atom": 0.63, "unenhanced_sommerfeld_coefficient_mJ_per_K2_per_mol_of_atoms": 1.49, "density_g_per_cm3": 15.15, "volume_Å3_per_atom": 13.44, "magnetic_order": "antiferromagnetic", "kind_of_order_is_decided_in_this_method": true, "net_moment_μB_per_formula_unit": 0.0, "formation_energy_with_spin_orbit_eV_per_atom": 0.008, "band_gap_with_spin_orbit_eV": 0.0, "states_at_fermi_level_with_spin_orbit_per_eV_per_atom": 0.61, "dimensions_of_bonding": 3, "is_polar": false, "nearest_neighbours_Å": {"Fe–Pt": 2.63, "W–Fe": 2.63}, "neighbours": {"W": "8 Fe at 2.63 Å and 4 Pt at 2.78 Å [cuboctahedron]", "Fe": "4 W at 2.63 Å, 4 Pt at 2.63 Å and 4 Fe at 2.78 Å [cuboctahedron]", "Pt": "8 Fe at 2.63 Å and 4 W at 2.78 Å [cuboctahedron]"}, "shortest_distances_of_other_pairs_Å": {"W–W": 3.49, "Pt–Pt": 3.49}, "lowest_mixture_of_other_formulas": [{"formula": "Fe3Pt", "space_group": "Pm-3n", "share_of_atoms": 0.5, "formation_energy_eV_per_atom": -0.207, "structure_is_from": "Alexandria"}, {"formula": "FePt", "space_group": "P4/mmm", "share_of_atoms": 0.25, "formation_energy_eV_per_atom": -0.341, "structure_is_from": "the Materials Project"}, {"formula": "W", "share_of_atoms": 0.25}], "energy_above_that_mixture_meV_per_atom": 195}, "notes_on_the_results": {"notes": ["The Fe₃Pt in the mixture lies 52 meV per atom below a measured form, which is in space group Pm-3m (COD 1523353)."]}, "run_times": {"relaxation_and_ground_state": ["The learned potential PET-OMat, first guess at the structure, which DFT may not use (4 atoms): 8 s on 4 vCPUs (Intel Xeon).", "r²SCAN single point, 8 runs (4 atoms, spin-polarised): from 8 s (700 k-points, light settings) to 21 s (800 k-points, light settings) on 4 vCPUs, summing to 2.1 min.", "r²SCAN relaxation (4 atoms, 686 k-points, spin-polarised, 7 steps): 18 s on 4 vCPUs (Intel Xeon).", "r²SCAN relaxation, 3 runs (spin-polarised): from 10 s (8 atoms, 384 k-points, 6 steps) to 36 s (16 atoms, 192 k-points, 6 steps) on 16 vCPUs (Intel Xeon), summing to 72 s.", "r²SCAN single point, 22 runs: from 6 s (4 atoms, 800 k-points, light settings) to 53 s (16 atoms, 6×6×6 k-mesh, spin-polarised, light settings) on 4 vCPUs, summing to 7.1 min.", "r²SCAN single point with band energies (8 atoms, 810 k-points, bands at 205 k-points, spin-polarised): 25 s on 16 vCPUs (Intel Xeon).", "r²SCAN single point with density of states (8 atoms, 216 k-points, 1,728-point k-mesh for the density of states, spin-polarised): 14 s on 16 vCPUs (Intel Xeon).", "r²SCAN+SOC single point with density of states (8 atoms, 216 k-points, 1,728-point k-mesh for the density of states): 23 s on 16 vCPUs (AMD EPYC).", "Together these used 74 vCPU-minutes."]}}